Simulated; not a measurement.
{"formula": "SnS", "space_group": "Pnma", "property": "point defect", "of": {"defect": "Li on Sn's site"}, "method": {"name": "HSE06 supercell at one k-point, with the atoms held where r²SCAN+rVV10 left them after a search in PBEsol, and corrected for its size", "program": "VASP 6.6.1, with our DFT code for the band gap and the permittivities, and pydefect 0.10.1 for the correction", "known_error": "Only two deep acceptors' levels were checked, which were 0.06 and 0.13 eV deeper than measured."}, "notes": ["Charges from +1 to −1 were calculated, in a supercell of 48 atoms whose images lie 9.7 Å apart. There, at one mean-value k-point, away from Γ, VASP relaxed seven defect structures with PBEsol, and then, with r²SCAN+rVV10, the best at each charge that the defect held. A relaxation stops, often at its first step in the second functional, once it is predicted to gain under 4 meV more in the first or 8 meV in the second, and that gain is counted. One that runs out of steps may have up to 50 meV left. The size correction (after Kumagai and Oba) uses a static permittivity of 23 to 33 by axis.", "Only the nearest neighbours are listed, so longer bonds may be left out.", "A shallow level's depth isn't the hybrid's own, since the model takes its mass and permittivity from the study in r²SCAN."], "caution": "Some of these results are doubtful; see the notes after them.", "structure": {"cell": {"a": 11.176, "b": 3.956, "c": 4.444}, "sites": [["Sn", "4c", 0.1186, 0.25, 0.1289], ["S", "4c", 0.3501, 0.25, 0.0154]], "relaxed_in": "r²SCAN+rVV10", "starting_structure": "a measured one from the Crystallography Open Database"}, "values": {"host_band_gap_eV": 1.18, "stable_charges": [0, -1], "transition_levels": [{"charges": "0/-1", "above_valence_band_eV": 0.0, "below_conduction_band_eV": 1.18, "kind": "shallow acceptor"}]}, "ground_state": {"method": "r²SCAN+rVV10", "program": "our DFT code", "energy_above_hull_meV_per_atom": 0, "magnetic_order": "none"}, "notes_on_the_results": {"notes": ["VASP then ran HSE06 on two of the defect's structures and on the perfect cell, with the atoms held. Those are the states that were stable in r²SCAN or might become so, and the hybrid hasn't tested any other charge. The valence-band top is the perfect cell's highest level, moved by r²SCAN's step from its k-point to the true top, and the gap of 1.2 eV is HSE06's by our DFT code. These values leave out spin–orbit coupling, which narrows the ground state's gap by 0.02 eV.", "As the Fermi level rises through the gap, the defect's charge goes from 0 to −1. (0/−1) is shallow: no deeper state of its hole was found, and a hydrogen-like model with a calculated band mass of 0.48 free-electron masses binds it by under 0.01 eV. No positive state was found to be stable in the gap.", "Counting from the valence-band top, the study from r²SCAN+rVV10's energies, in the same gap, has (0/−1) shallow, under 0.01 eV from the valence-band top by a hydrogen-like model.", "At a charge of −1, it has 3 S at 2.42 to 2.47 Å, where Sn had 3 S at 2.64 Å, and lies 0.5 Å off the site.", "In HSE06 some of the charge is in a band at a charge of 0, so that state is left out.", "These further numbers aren't settled. A state at a charge of 0 isn't counted, since some of the charge is in a band. If it is counted, then by HSE06's own states, at 0 and −1, (0/−1) lies 0.14 eV inside the valence band. The energy of so spread a hole depends on the cell. At its one k-point, the perfect crystal's highest filled level lies 0.37 eV below the valence-band top, and the hole gains up to 0.11 eV by exchange with itself.", "The remaining notes are on the crystal's structure and ground state.", "At its size, the gap in r²SCAN+rVV10 is typically 20 to 40% too narrow, by our tests, and can be under half the real one."]}, "run_times": {"this_property": ["Our DFT code, r²SCAN single point, 2 runs (8 atoms): 4 s (50 k-points) and 9 s (210 k-points) on 4 vCPUs (Intel Xeon 6975P-C).", "Our DFT code, r²SCAN single point with band energies, 5 runs (8 atoms): from 5 s (50 k-points, bands at 6 k-points) to 11 s (50 k-points, bands at 35 k-points) on 4 vCPUs, summing to 38 s.", "Our DFT code, HSE06 single point with band energies (8 atoms, 72 k-points, bands at 8 k-points): 2.0 min on 16 vCPUs (AMD EPYC).", "Our DFT code, r²SCAN DFPT Γ-point phonons, permittivity and Born charges with their ground state (8 atoms, 120 k-points, 360-point k-mesh for the density and further k-points of its own for the field's response): 6.5 min on 4 vCPUs (Intel Xeon Platinum 8488C).", "pydefect, finite-size charge corrections, 7 runs: 2 to 3 s each on 4 vCPUs (AMD EPYC), summing to 16 s.", "Its runs, timed or not, include those on the perfect crystal, and the semilocal search for the defect's structures."]}}